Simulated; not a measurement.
{"material": "amorphous Sb₃₁Te₆₂Se₇", "family": "infrared chalcogenide glasses", "design": {"base": "Te", "second": "Se", "second_percent": 7, "third": "Sb", "third_percent": 31, "fourth": null, "fourth_percent": 0}, "nominal_atomic_percent": {"Sb": 31.0, "Se": 7.0, "Te": 62.0}, "method": "One cell of this glass, which learned potentials quenched from the melt and DFT then relaxed. One cell's values scatter about the glass's. The melts were cooled under a load, which was chosen to bring six trial glasses near their measured densities. So fast a quench leaves more disorder than a real glass has, and the composition may really crystallise or unmix. VASP then calculated the cells in r²SCAN+rVV10 at one k-point, without spin. A cell counts as relaxed if no force is over 0.15 eV/Å. A learned potential proposes how the ions follow a strain or a field, and directions in which it slides are pinned. That can leave one cell's modulus a fifth too high. The moduli are Voigt's averages, an upper bound. Neighbours are counted within 0.4 Å of the sum of their covalent radii but not across four-membered rings, and their means are over the atoms. The mean bond length averages each kind of bond's median. The formation energy is from the elements' crystals and molecules, whose runs had their own cutoff and k-meshes, with no correction. The electrons' responses are plain r²SCAN's. The spectrum is of independent electrons on a finer mesh, with the empty bands raised by HSE06's shift. Tauc's line is fitted where α is 100,000 to 400,000 per cm. The index is at 1550 nm, from that spectrum alone. The index leaves out the defects' absorption, below the Tauc gap or under 0.25 eV in r²SCAN. A nearly gapless cell's index can be a fifth from the others'.", "check_against_measurements": {"summary": "Against measurements on chalcogenide films and glasses, this method's mean error, and its root-mean-square error in a change, were: density 3% low and 4% (32 cases, and 1 with no value); Young's modulus 14% low and 20% (32 cases); index 7% high and 11% (18 cases); dielectric constant κ 4% high and 24% (8 cases, and 2 with no value); Tauc gap 22% low and 29% (27 cases). Over amorphous materials of all sorts, they were 1% high and 2% for 50 bond lengths, and 1% high and 13% for 53 coordination numbers. Between like materials the Tauc gap did no better than predicting no change. There were too few cases to judge dielectric constant κ. No formation energy or thermal conductivity was compared.", "properties": {"density": {"bar": "met", "least_change_taken_as_resolved": "10%"}, "Young's modulus": {"bar": "missed, with an error in a change of 20%, against a bar of 13% and 44% for predicting no change", "least_change_taken_as_resolved": "22%"}, "refractive index": {"bar": "missed, with an error in a change of 11%, against a bar of 3.5% and 22% for predicting no change", "least_change_taken_as_resolved": "13%"}, "mean bond length": {"bar": "missed, with an error in a change of 2.7% among films, against a bar of 2% and 22% for predicting no change", "least_change_taken_as_resolved": "4%"}, "mean coordination number": {"bar": "missed, with an error in a change of 13% (15% among films), against a bar of 10% and 69% for predicting no change", "least_change_taken_as_resolved": "17%"}}, "failed": {"Tauc gap, between like materials": "an error in a change of 29%, against a bar of 9% and 24% for predicting no change"}}, "atoms_in_the_cell": {"Sb": 32, "Se": 7, "Te": 64}, "density_g_per_cm3": 5.821, "youngs_modulus_gpa": 22.115, "mean_coordination": 2.66, "mean_bond_length_angstrom": 2.876, "formation_energy_ev_per_atom": -0.005, "refractive_index": 5.092, "tauc_gap_ev": 0.625, "bulk_modulus_gpa": 18.965, "shear_modulus_gpa": 8.469, "hse06_gap_between_levels_at_gamma_ev": 0.855, "failures": ["It gave no response to a field. Its Born charges missed their sum rule by over 0.1 e an atom, as a stalled run's can, and it is left out."], "structure_from_the_learned_potential": {"cubic_cell_side_angstrom": 15.008, "positions_angstrom": {"Sb": [[0.995, 11.795, 7.044], [13.79, 14.252, 1.32], [8.665, 4.261, 1.386], [12.839, 11.2, 14.541], [3.767, 1.959, 9.693], [8.0, 6.109, 12.37], [11.305, 11.15, 3.666], [4.275, 8.857, 0.925], [10.953, 2.072, 8.434], [8.958, 12.572, 6.433], [0.265, 5.523, 12.379], [0.228, 7.659, 8.183], [8.016, 0.437, 3.607], [0.483, 1.015, 13.495], [14.511, 10.747, 10.828], [7.377, 14.511, 10.681], [5.518, 12.76, 14.909], [7.451, 3.416, 8.652], [8.341, 8.094, 8.598], [3.928, 4.812, 6.461], [4.171, 0.696, 1.859], [13.87, 2.751, 4.066], [12.202, 10.651, 7.552], [11.579, 14.363, 12.153], [14.653, 2.012, 9.618], [7.165, 9.825, 12.674], [8.092, 8.454, 4.516], [11.684, 7.077, 13.75], [2.777, 8.107, 11.582], [2.28, 8.322, 4.691], [2.812, 12.129, 3.075], [3.727, 5.052, 2.295]], "Se": [[11.785, 12.633, 5.794], [13.778, 12.436, 8.677], [11.464, 13.058, 0.706], [1.129, 2.997, 11.848], [1.594, 6.049, 10.183], [3.019, 13.671, 0.514], [3.152, 10.72, 5.451]], "Te": [[14.383, 12.003, 3.221], [3.611, 5.868, 13.302], [0.494, 14.039, 4.889], [6.45, 9.585, 6.643], [8.418, 11.52, 14.711], [9.983, 8.479, 12.015], [5.982, 12.402, 7.053], [11.584, 11.509, 12.006], [7.496, 6.335, 6.317], [8.857, 14.348, 13.187], [8.984, 0.388, 6.405], [10.575, 8.458, 1.131], [13.352, 4.229, 1.631], [5.072, 4.551, 9.655], [12.276, 0.368, 3.696], [8.578, 12.199, 3.607], [10.883, 3.729, 4.828], [7.558, 3.269, 4.297], [1.278, 3.333, 0.693], [10.506, 14.405, 9.485], [6.514, 11.601, 10.007], [4.858, 2.892, 4.05], [3.829, 2.572, 14.749], [14.136, 5.018, 7.293], [13.838, 6.476, 3.426], [1.024, 1.223, 2.653], [6.802, 3.476, 13.076], [12.948, 8.538, 9.842], [14.295, 9.437, 5.912], [3.221, 7.437, 7.341], [2.026, 3.024, 7.62], [0.438, 8.713, 12.995], [0.159, 12.665, 14.095], [5.411, 11.147, 2.361], [4.9, 14.764, 12.223], [7.559, 8.808, 0.387], [4.807, 7.421, 3.592], [12.938, 1.648, 14.538], [13.415, 8.517, 1.687], [5.006, 13.97, 4.523], [13.221, 1.13, 7.132], [6.781, 0.391, 0.803], [9.241, 10.998, 9.55], [1.966, 10.149, 9.289], [5.817, 0.896, 8.074], [10.199, 6.051, 2.964], [6.419, 5.654, 0.536], [3.081, 0.571, 5.834], [3.549, 12.676, 10.864], [9.295, 5.461, 9.936], [8.366, 2.23, 11.117], [14.729, 14.597, 11.11], [1.785, 4.985, 4.452], [2.049, 6.721, 0.42], [12.722, 5.561, 10.993], [4.32, 10.412, 13.324], [10.764, 8.787, 5.333], [12.243, 2.726, 11.019], [11.377, 5.35, 7.045], [6.186, 7.808, 10.405], [10.279, 1.352, 2.05], [2.654, 14.027, 8.374], [10.192, 4.684, 13.88], [1.728, 9.799, 1.75]]}}, "structure_relaxed_by_dft": {"cubic_cell_side_angstrom": 15.324, "positions_angstrom": {"Sb": [[1.212, 12.062, 7.162], [14.1, 14.509, 1.395], [8.751, 4.264, 1.283], [13.181, 11.441, 14.758], [4.104, 2.18, 10.063], [8.147, 6.64, 12.433], [11.462, 11.162, 3.734], [4.402, 9.064, 1.063], [11.064, 1.706, 8.366], [9.619, 13.049, 6.5], [0.282, 5.377, 12.798], [0.318, 7.778, 8.349], [8.073, 0.619, 3.387], [0.425, 0.705, 13.552], [14.848, 10.979, 10.891], [7.673, 15.018, 11.183], [5.74, 13.125, 15.268], [7.951, 3.288, 9.314], [8.603, 8.15, 8.558], [3.829, 4.874, 6.391], [3.989, 0.735, 1.796], [13.848, 2.733, 4.195], [12.73, 10.731, 7.532], [11.907, 14.788, 12.297], [14.82, 2.252, 9.726], [7.841, 10.4, 12.754], [8.148, 8.496, 4.572], [11.7, 7.158, 14.268], [2.654, 8.211, 12.072], [2.435, 8.608, 4.903], [3.221, 12.413, 3.242], [3.072, 5.25, 2.343]], "Se": [[12.314, 12.793, 5.606], [14.145, 12.621, 8.652], [11.879, 13.076, 0.985], [1.065, 2.989, 12.089], [1.732, 6.135, 10.74], [3.192, 13.748, 0.659], [3.41, 10.938, 5.643]], "Te": [[14.987, 12.164, 3.277], [3.338, 6.463, 14.371], [0.993, 14.188, 4.682], [6.621, 9.666, 6.756], [8.809, 12.2, 14.826], [10.448, 8.734, 12.265], [6.552, 12.546, 7.1], [11.875, 11.933, 12.293], [7.331, 6.454, 6.341], [9.343, 14.774, 13.814], [9.226, 0.538, 6.377], [10.447, 8.662, 1.12], [13.514, 4.362, 1.805], [5.491, 4.684, 9.899], [12.289, 0.37, 3.638], [8.953, 12.516, 3.79], [10.894, 3.945, 4.928], [7.351, 3.287, 4.305], [1.087, 3.529, 0.787], [10.597, 14.544, 9.695], [7.365, 12.026, 9.762], [4.63, 2.962, 3.976], [3.428, 2.401, 14.921], [14.485, 5.14, 7.555], [13.727, 6.61, 3.573], [0.908, 1.316, 2.827], [5.858, 4.863, 13.079], [13.245, 8.867, 9.856], [14.843, 9.314, 5.999], [3.282, 7.497, 7.514], [2.312, 2.947, 7.939], [0.228, 8.951, 13.177], [0.175, 12.964, 14.454], [5.793, 11.205, 2.301], [5.148, 15.059, 12.798], [7.349, 8.495, 14.795], [4.863, 7.502, 3.445], [13.281, 1.351, 14.793], [13.226, 8.639, 1.811], [5.238, 14.201, 4.507], [13.55, 1.038, 7.262], [6.713, 0.748, 0.82], [9.854, 10.842, 9.414], [2.037, 10.419, 9.483], [6.139, 0.712, 8.751], [10.167, 6.063, 3.031], [6.283, 5.394, 0.598], [3.559, 0.461, 6.129], [3.955, 12.848, 11.564], [9.611, 5.583, 10.042], [8.477, 2.343, 11.906], [14.969, 14.996, 11.017], [1.519, 5.221, 4.723], [1.223, 7.136, 0.924], [13.052, 5.536, 11.439], [4.842, 10.907, 13.393], [10.785, 8.881, 5.515], [12.419, 2.862, 11.221], [11.701, 5.228, 7.348], [6.551, 8.219, 10.56], [10.394, 1.702, 2.032], [2.943, 14.08, 8.286], [10.21, 4.75, 14.164], [1.677, 9.869, 1.941]]}}, "run_times": ["melt and quench on a learned NEP in LAMMPS, and an anneal on PET-MAD-S 1.6, 6 runs (97 to 103 atoms): 1,046 to 1,377 s each on 4 vCPUs (AMD EPYC).", "r²SCAN+rVV10 relaxation in VASP, 6 runs (97 to 103 atoms): 1,123 to 2,429 s each on 16 vCPUs (AMD EPYC, Intel Xeon).", "r²SCAN response to a field in VASP, with no result, 3 runs: 156 to 243 s each on 16 vCPUs (AMD EPYC, Intel Xeon).", "r²SCAN+rVV10 elastic constants in VASP, 6 runs (97 to 103 atoms): 814 to 1,641 s each on 16 vCPUs (AMD EPYC, Intel Xeon).", "HSE06 levels in VASP, 4 runs (97 to 103 atoms): 242 to 319 s each on 16 vCPUs (AMD EPYC).", "r²SCAN optical spectrum in VASP, 4 runs (97 to 103 atoms): 439 to 932 s each on 16 vCPUs (AMD EPYC, Intel Xeon).", "r²SCAN response to a field in VASP (103 atoms): 10,615 s on 16 vCPUs (AMD EPYC)."]}